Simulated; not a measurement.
{"formula": "Mg6Pt5Au", "space_group": "Cmmm", "property": "optical response and colour of a metal", "method": {"name": "r²SCAN", "program": "dft", "known_error": "In our tests on 21 metals, its reflectance near 633 nm missed the measured one by 4 percentage points in the median, but by 19 to 28 in copper, TiN and AuAl₂, and in an earlier test by 38 in VN."}, "notes": ["The spectrum is that of independent particles, without local fields or spin–orbit coupling. The free electrons' damping isn't calculated, but taken as 0.1 eV. The transitions between bands are smeared by 0.1 eV, and their lifetimes, which would smooth peaks and dips, are left out.", "A reflectance is a flat surface's at normal incidence, and the colour is that of its mirror reflection in daylight. They and ε are means over polarisations. The film is free-standing and has that mean ε, and the sunlight is AM1.5G. The sphere is far smaller than the wavelength, and a value for a range is a mean over photon energy.", "The lowest plasmon is taken as the first energy at which ε₁ rises through zero with an ε₂ under 2, or under 5 if that zero is sharp. The strongest peak of energy loss can lie far higher. Over 8 eV ε₁ often grazes zero, so the plasmon can be many eV wide, and another zero could have counted. Its energy hasn't been tested against measurement."], "structure": {"cell": {"a": 4.195, "b": 12.58, "c": 7.155}, "sites": [["Mg", "4k", 0, 0, 0.2423], ["Mg", "8n", 0, 0.3313, 0.2452], ["Pt", "2b", 0.5, 0, 0], ["Pt", "4i", 0, 0.1663, 0], ["Pt", "4j", 0, 0.167, 0.5], ["Au", "2c", 0.5, 0, 0.5]], "relaxed_in": "r²SCAN", "starting_structure": "a calculated one from the Alexandria database"}, "values": {"unscreened_plasma_energy_of_free_electrons_eV": 6.98, "least_unscreened_plasma_energy_over_polarisations_eV": 6.36, "polarisation_of_plasmon_and_onset": "along c", "lowest_plasmon_eV": 15.9, "interband_onset_eV": null, "reflectance_percent": {"450 nm": 60, "550 nm": 62, "633 nm": 63, "650 nm": 63}, "permittivity_at_633_nm": {"ε1": -8.4, "ε2": 17}, "interband_ε2": {"0.5 eV": 33, "0.75 eV": 27, "1 eV": 21, "1.25 eV": 18, "1.5 eV": 16, "2 eV": 16, "3 eV": 9.5, "5 eV": 4.6}, "plasmonic_quality_−ε1/ε2_at_633_nm": 0.5, "colour_CIELAB": {"L*": 83, "a*": -1, "b*": 2, "C*": 2}, "sunlight_absorbed_by_an_opaque_piece_percent": 29, "daylight_through_a_10_nm_film_percent": 26, "width_of_hyperbolic_range_eV": 0.0, "absorption_of_a_small_sphere_in_water_um2_per_um3": {"400 to 700 nm": 19, "700 to 1350 nm": 4.5}, "mean_interband_ε2_from_800_to_2500_nm": 22}, "ground_state": {"method": "r²SCAN", "program": "dft", "energy_above_hull_meV_per_atom": 10, "magnetic_order": "none"}, "notes_on_the_results": {"notes": ["The free electrons' plasma energy is 6.98 eV (6.4 along a, 6.4 along b and 8.1 along c). The plasmon is given for light polarised along c, where the crystal conducts best. That polarisation's ε₁ first rises through zero at 6.29 eV, but with an ε₂ of 3.5 that is too damped to count as a plasmon. With such a loss a zero counts only if its width is under a fifth of its energy, and this one's width is more than that energy. The lowest zero that is sharp, or has little loss, is the plasmon at 15.90 eV.", "For light polarised along c, the ε₂ of the transitions between bands is already over 1 at 0.3 eV, the lowest energy that is looked at, so no onset is given. A clear window, in which it stays under 1 just above the plasmon, is looked for only where the plasmon lies under 5 eV.", "At 633 nm, depending on the polarisation, it reflects 62% along a, 62% along b and 64% along c, a contrast of 2 points.", "The absorption of a small sphere of it in water has no strong, clear peak between 0.5 and 5 eV, but rises to 98 μm² per μm³ by 5 eV. The sphere's plasmon needs ε₁ near −3.5 and a small ε₂.", "From 6.30 eV to 7.78 eV, ε₁ is negative for one polarisation and positive for another. But to count as hyperbolic it has to be larger in size than ε₂ in both, and no such range is 0.05 eV wide. Within that stretch it comes nearest at 7.51 eV, where ε is −0.22 + 2.7i along a, −0.24 + 2.7i along b and 0.27 + 3.0i along c.", "The remaining notes are on the crystal's structure and ground state.", "The crystal's relaxation began in space group P2/m with 12 atoms in the primitive cell, and ended within 0.03 Å of the higher symmetry of space group Cmmm."]}, "run_times": {"this_property": ["r²SCAN single point with independent-particle optics (12 atoms, 324 k-points, 170 bands, k·p interpolation between the k-points): 3.7 min on 4 vCPUs (AMD EPYC)."]}}